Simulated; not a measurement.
{"formula": "Ti6ZnSb", "space_group": "Pm-3", "property": "magnetic ground state among collinear orders", "method": {"name": "r²SCAN", "program": "dft", "known_error": "On metals with no moment on V to Ni or in an f shell in our tests, it told rightly whether a magnet has a net moment or is an antiferromagnet in 4 of 7, gave moments to 7 of 18 that have no magnetic order, and made weak magnets' moments several times too large. Its competing phases and elements may have used any of our builds. Put on one zero, their energies agreed within 0.13 meV per atom in nine of ten, but about one magnetic run in fifty ended in another state."}, "notes": ["The moments are spins alone, and a site's is that within a sphere whose radius is about 0.4 of its atom's shortest bond.", "The values with spin–orbit coupling rest on a further run, with no atom moved and the spins started along c. All the others leave it out.", "The polarisation is averaged over about 0.1 eV.", "r²SCAN can give a metal moments that are too large, or that the real one lacks, and can choose the wrong order."], "caution": "Some of these results are doubtful; see the notes after them.", "structure": {"cell": {"a": 5.142}, "sites": [["Ti", "6f", 0.2434, 0, 0.5], ["Zn", "1a", 0, 0, 0], ["Sb", "1b", 0.5, 0.5, 0.5]], "relaxed_in": "r²SCAN", "starting_structure": "a calculated one from the Open Quantum Materials Database"}, "values": {"magnetic_order": "ferrimagnetic", "kind_of_order_is_decided_in_this_method": false, "net_moment_μB_per_formula_unit": 1.15, "magnetisation_T": 0.099, "site_moments_μB": {"Ti": {"from": -0.41, "to": 0.73}}, "spin_polarisation_at_fermi_level_percent": 8, "with_spin_orbit": {"sizes_of_spin_moments_μB": {"Ti": {"from": 0.0, "to": 0.73}}, "net_spin_moment_μB_per_formula_unit": 1.0}, "without_it_on_the_same_k_points": {"sizes_of_spin_moments_μB": {"Ti": {"from": 0.0, "to": 0.73}}, "net_spin_moment_μB_per_formula_unit": 1.0}, "list_of_orders_from_another_structure_or_filling": [{"order": "an order that has the ground state's share of opposed spins among its nearest pairs (spins opposed in half of the Ti–Ti pairs at 2.49 Å, half at 2.64 Å and all at 3.14 Å)", "energy_meV_per_magnetic_atom": -2.6}, {"order": "parallel spins (0.2 μB on Ti)", "energy_meV_per_magnetic_atom": 0}, {"order": "spins opposed in none of the Ti–Ti pairs at 2.49 Å, all at 2.64 Å and half at 3.14 Å", "energy_meV_per_magnetic_atom": 2.2}, {"order": "spins opposed in half of the Ti–Ti pairs at 2.49 Å, half at 2.64 Å and half at 3.14 Å (0.2 μB on only 2/3 of the Ti)", "energy_meV_per_magnetic_atom": 4.9}, {"order": "spins opposed in all of the Ti–Ti pairs at 2.49 Å, all at 2.64 Å and half at 3.14 Å (0.2 μB on Ti)", "energy_meV_per_magnetic_atom": 6.9}]}, "ground_state": {"method": "r²SCAN", "program": "dft", "energy_above_hull_meV_per_atom": 26}, "notes_on_the_results": {"notes": ["By their coarse meshes of k-points, the list's energies can be several meV off.", "The runs in the list of orders may have had another structure, spin state or filling of the orbitals than the ground state, so their energies needn't measure the coupling of its spins.", "The magnetic order is undecided. Spins are parallel out to 2.50 Å, and opposed in 2/3 of the Ti–Ti pairs at 2.64 Å and in all at 3.15 Å. That leaves out the Ti atoms with smaller moments.", "This is the lowest state found from ten collinear starts and from another calculation's result. The list's distances and energies, per magnetic atom, are from rougher runs with fewer k-points, on the structure relaxed from parallel spins. With the two compared states relaxed and with the full k-points, this state lies 8.3 meV per magnetic atom below parallel spins. The two may differ in their structure, moments or orbitals as well as their order, so that needn't be a coupling of the spins, and the lead may be smaller. The list leaves out the state without moments, which lies at +15.9. The atoms that count as magnetic here are half of the Ti.", "In its magnetic order, a distortion strains the crystal by up to 0.4% and shifts atoms by up to 0.01 Å, which is averaged out in the structure that is given.", "The search for the ground state also went on from the structure and moments of another calculation of this crystal, which had ended lower than its usual starts, and whose times aren't counted here. That calculation began from the same starting structure."]}}